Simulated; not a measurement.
{"material": "Pnma GeSe(100) on I4/mmm Ca₄Bi₂O(001)", "family": "junctions of semiconductors and insulators", "design": {"substrate": "Ca4Bi2O", "film": "GeSe", "fit": 1}, "method": "One abrupt interface between two stoichiometric slabs in vacuum, at 0 K, with the film strained to the substrate. Indices are on the axes of each space group's standard setting. Each crystal was relaxed beforehand in r²SCAN+rVV10 in VASP. The learned potential PET-MAD ranked its faces and endings, and with D3 chose the arrangement, and but for magnetic metals and some other magnets set the film's thinning and inner displacements and each slab's far face, which DFT holds as they are. r²SCAN+rVV10 in our DFT code (PAW, 480 eV, dipole correction) relaxed up to 6 Å on each side of the interface, and the same atoms of each slab alone, for up to three pairs of endings. The values are those of the pair with the highest work of separation less the cost of its two cuts, which is the potential's less what the bare slabs gain in DFT. Band edges are those of the unstrained bulk crystals in HSE06, plus any spin–orbit shift from r²SCAN in VASP, lined up by the atoms' potentials in each slab's middle, and followed to the interface along any field there.", "check_against_measurements": {"summary": "The valence offsets were compared with published measurements on 103 pairs, whatever face was measured, and the conduction offsets on 40, many of them derived from measured gaps. They were 0.91 and 0.93 eV off (root mean square). Half of the valence offsets were within 0.38 eV, but 19 missed by over 1 eV, and the worst by 3.9 eV. Sorted afterwards, those with a face that is said to be made neutral by a partly filled plane, or with a warning of a field, did no better than predicting no change, and those with a gap of over 6 eV were about 1.2 eV off. The work and the dipole are unchecked. About a fifth of the library was added after this comparison: most of its magnets, ordered alloys and semimetals, every crystal of over 24 atoms, and those with Pr, Nd or a noble gas.", "properties": {"valence offset": {"bar": "missed, with a mean error in a change of 0.92 eV, against a bar of 0.35 and 1.76 for predicting no change", "least_change_taken_as_resolved": "0.95 eV"}, "conduction offset": {"bar": "missed, with a mean error in a change of 0.70 eV, against a bar of 0.35 and 1.42 for predicting no change", "least_change_taken_as_resolved": "0.95 eV"}}}, "known_limit": "Our DFT code often warns that a k-mesh, which is shifted off Γ, lacks the crystal's symmetry. For 107 bulk crystals with that warning, the HSE06 gaps were within 0.1 eV of VASP's. Its effect on the slabs is untested.", "warnings": ["Nothing tests how far the two crystals would react in time, or whether this interface could be grown. Other faces, endings or oxygen contents can give very different values."], "caution": "Some of these results are doubtful; see the notes after them.", "substrate": {"formula": "Ca4Bi2O", "space_group": "I4/mmm", "lattice_lengths_A": [4.722, 4.722, 16.466], "face": "(001)", "cells_in_the_ending": 1, "outer_planes_before_relaxing": "Ca, Bi at 0.4 Å, Ca₂O at 2.7 Å", "on_the_relaxed_bare_face": "each element's outermost atom lies at a depth of 0.0 Å for Ca, 0.2 Å for Bi and 2.5 Å for O", "hse06_gap_eV": 0.92, "r2scan_rvv10_gap_without_spin_orbit_coupling_eV": 1.15, "spin_orbit_coupling_included": true, "bare_ionisation_energy_eV": 3.53, "bare_electron_affinity_eV": 2.6}, "film": {"formula": "GeSe", "space_group": "Pnma", "lattice_lengths_A": [10.904, 3.785, 4.571], "face": "(100)", "cells_in_the_ending": 1, "outer_planes_before_relaxing": "GeSe, GeSe at 2.6 Å", "on_the_relaxed_bare_face": "each element's outermost atom lies at a depth of 0.0 Å for Ge and 0.2 Å for Se", "note": "The lattice lengths are the unstrained crystal's, and the bare levels the strained film's.", "hse06_gap_eV": 1.33, "r2scan_rvv10_gap_without_spin_orbit_coupling_eV": 1.04, "spin_orbit_coupling_included": true, "bare_ionisation_energy_eV": 5.01, "bare_electron_affinity_eV": 3.68}, "fit": "5 cells of GeSe(100) on 4 of Ca₄Bi₂O(001), with [001] along [010], in 89.2 Å² and 184 atoms; the film is strained by +3.3% and −0.2% in the plane and −0.9% along its normal", "values": {"valence_offset_eV": -0.94, "conduction_offset_eV": -0.53, "work_of_separation_J_per_m2": 0.65, "shortest_distance_across_A": 2.99, "interface_dipole_eV": 0.55, "alignment": "staggered (type II), with the lower conduction edge in GeSe and the higher valence edge in Ca₄Bi₂O"}, "standard_errors": {}, "definitions": {"valence_offset_eV": "The film's valence edge less the substrate's.", "conduction_offset_eV": "The film's conduction edge less the substrate's.", "work_of_separation_J_per_m2": "The energy to part the interface into two relaxed slabs, with the film still strained.", "shortest_distance_across_A": "The shortest distance between an atom of the substrate and one of the film.", "interface_dipole_eV": "How far joining raises the film's levels against the substrate's, from where a common vacuum level puts them."}, "search": ["the learned potential PET-MAD, with D3's dispersion, relaxed 32 placings, and has a work of separation of 0.69 J/m² for this one", "Ca₄Bi₂O ends, before relaxing and in one cell of its face, in Ca, Bi at 0.4 Å, Ca₂O at 2.7 Å", "GeSe ends, before relaxing and in one cell of its face, in GeSe, GeSe at 2.6 Å"], "other_endings": [], "bonding": "shortest distance across 2.99 Å (Se–Ca, the film's atom first); contacts within 1.17 times their covalent radii and 0.7 Å of both atoms' shortest: Se–Ca 5.6 per nm² at 2.99–3.29 Å, Ge–Bi 2.2 per nm² at 3.01–3.02 Å, Ge–Ca 1.1 per nm² at 3.16 Å", "structure": {"cell_A": [[4.722, 0.0, 0.0], [0.0, 18.887, 0.0], [0.0, 0.0, 64.0]], "symbols": "Ca Bi Ca Ca O Bi Ca Ca Bi Ca Ca O Bi Ca Ca Bi Ca Ca O Bi Ca Ca Bi Ca Ca O Bi Ca Ca Bi Ca Ca O Bi Ca Ca Bi Ca Ca O Bi Ca Ca Bi Ca Ca O Bi Ca Ca Bi Ca Ca O Bi Ca Ca Bi Ca Ca O Bi Ca Ca Bi Ca Ca O Bi Ca Ca Bi Ca Ca O Bi Ca Ca Bi Ca Ca O Bi Ca Ge Se Se Ge Ge Se Se Ge Ge Se Se Ge Ge Se Se Ge Ge Se Se Ge Ge Se Se Ge Ge Se Se Ge Ge Se Se Ge Ge Se Se Ge Ge Se Se Ge Ge Se Se Ge Ge Se Se Ge Ge Se Se Ge Ge Se Se Ge Ge Se Se Ge Ge Se Se Ge Ge Se Se Ge Ge Se Se Ge Ge Se Se Ge Ge Se Se Ge Ge Se Se Ge Ge Se Se Ge Ge Se Se Ge Ge Se Se Ge Ge Se Se Ge", "substrate_atoms": 84, "positions_from_the_learned_potential_A": [[4.72, 0.0, 7.5], [2.36, 2.36, 7.64], [2.36, 18.89, 10.02], [4.72, 2.36, 10.02], [4.72, 18.89, 9.96], [2.36, 2.36, 12.34], [0.0, 0.0, 12.71], [2.36, 2.36, 15.57], [0.0, 0.0, 15.94], [0.0, 2.36, 18.26], [2.36, 0.0, 18.26], [2.36, 2.36, 18.26], [0.0, 0.0, 20.57], [2.36, 2.36, 20.95], [0.0, 0.0, 23.8], [2.36, 2.36, 24.18], [2.36, 0.0, 26.47], [4.72, 2.34, 26.46], [0.0, 18.89, 26.21], [2.36, 2.34, 28.79], [0.03, 4.62, 29.55], [4.72, 4.72, 7.5], [2.36, 7.08, 7.64], [2.36, 4.72, 10.02], [4.72, 7.08, 10.02], [4.72, 4.72, 9.96], [2.36, 7.08, 12.34], [0.0, 4.72, 12.71], [2.36, 7.08, 15.57], [0.0, 4.72, 15.94], [0.0, 7.08, 18.26], [2.36, 4.72, 18.26], [2.36, 7.08, 18.26], [0.0, 4.72, 20.57], [2.36, 7.08, 20.95], [0.0, 4.72, 23.8], [2.36, 7.08, 24.18], [2.36, 4.68, 26.46], [4.72, 7.02, 26.48], [0.0, 4.71, 26.23], [2.36, 7.02, 28.79], [4.72, 9.44, 29.1], [4.72, 9.44, 7.5], [2.36, 11.8, 7.64], [2.36, 9.44, 10.02], [4.72, 11.8, 10.02], [4.72, 9.44, 9.96], [2.36, 11.8, 12.34], [0.0, 9.44, 12.71], [2.36, 11.8, 15.57], [0.0, 9.44, 15.94], [0.0, 11.8, 18.26], [2.36, 9.44, 18.26], [2.36, 11.8, 18.26], [0.0, 9.44, 20.57], [2.36, 11.8, 20.95], [0.0, 9.44, 23.8], [2.36, 11.8, 24.18], [2.36, 9.44, 26.48], [0.0, 11.86, 26.48], [4.72, 9.44, 26.58], [2.36, 11.87, 28.79], [0.04, 14.26, 29.55], [4.72, 14.17, 7.5], [2.36, 16.53, 7.64], [2.36, 14.16, 10.02], [4.72, 16.53, 10.02], [4.72, 14.16, 9.96], [2.36, 16.53, 12.34], [0.0, 14.17, 12.71], [2.36, 16.53, 15.57], [0.0, 14.17, 15.94], [0.0, 16.53, 18.26], [2.36, 14.17, 18.26], [2.36, 16.53, 18.26], [0.0, 14.17, 20.57], [2.36, 16.53, 20.95], [0.0, 14.17, 23.8], [2.36, 16.53, 24.18], [2.36, 14.21, 26.46], [4.72, 16.55, 26.46], [0.0, 14.18, 26.23], [2.36, 16.55, 28.79], [4.72, 0.0, 29.64], [4.31, 5.68, 56.5], [1.3, 3.79, 56.26], [3.68, 5.68, 54.05], [1.97, 3.79, 53.8], [0.81, 5.68, 51.05], [3.83, 3.79, 50.76], [1.47, 5.68, 48.57], [3.17, 3.79, 48.28], [4.33, 5.66, 45.64], [1.31, 3.78, 45.35], [3.67, 5.67, 43.17], [1.97, 3.77, 42.87], [0.81, 5.68, 40.24], [3.83, 3.79, 39.94], [1.47, 5.68, 37.76], [3.17, 3.79, 37.47], [4.49, 5.76, 34.8], [1.42, 3.8, 34.51], [3.74, 5.64, 32.2], [2.0, 3.78, 32.04], [4.31, 9.46, 56.5], [1.3, 7.57, 56.26], [3.68, 9.46, 54.05], [1.97, 7.57, 53.8], [0.81, 9.46, 51.05], [3.83, 7.56, 50.76], [1.47, 9.45, 48.57], [3.17, 7.57, 48.28], [4.33, 9.44, 45.64], [1.31, 7.56, 45.35], [3.67, 9.44, 43.17], [1.97, 7.55, 42.87], [0.81, 9.46, 40.24], [3.83, 7.56, 39.94], [1.47, 9.45, 37.76], [3.17, 7.57, 37.47], [4.48, 9.46, 34.68], [1.44, 7.59, 34.48], [3.78, 9.46, 32.01], [2.04, 7.56, 31.79], [4.31, 13.23, 56.5], [1.3, 11.35, 56.26], [3.68, 13.24, 54.05], [1.97, 11.35, 53.8], [0.81, 13.23, 51.05], [3.83, 11.34, 50.76], [1.47, 13.23, 48.57], [3.17, 11.35, 48.28], [4.33, 13.22, 45.64], [1.31, 11.34, 45.35], [3.67, 13.22, 43.17], [1.97, 11.33, 42.87], [0.81, 13.23, 40.24], [3.83, 11.34, 39.94], [1.47, 13.23, 37.76], [3.17, 11.35, 37.47], [4.48, 13.16, 34.82], [1.44, 11.33, 34.48], [3.74, 13.28, 32.21], [2.05, 11.37, 31.79], [4.31, 17.01, 56.5], [1.3, 15.12, 56.26], [3.68, 17.01, 54.05], [1.97, 15.13, 53.8], [0.81, 17.01, 51.05], [3.83, 15.12, 50.76], [1.47, 17.01, 48.57], [3.17, 15.13, 48.28], [4.33, 17.0, 45.64], [1.31, 15.11, 45.35], [3.67, 17.0, 43.17], [1.97, 15.1, 42.87], [0.81, 17.01, 40.24], [3.83, 15.12, 39.94], [1.47, 17.01, 37.76], [3.17, 15.13, 37.47], [4.42, 16.98, 34.84], [1.41, 15.12, 34.51], [3.72, 17.03, 32.28], [2.0, 15.14, 32.04], [4.31, 1.9, 56.5], [1.3, 0.01, 56.26], [3.68, 1.9, 54.05], [1.97, 0.02, 53.8], [0.81, 1.9, 51.05], [3.83, 0.01, 50.76], [1.47, 1.9, 48.57], [3.17, 0.02, 48.28], [4.33, 1.89, 45.64], [1.31, 0.0, 45.35], [3.67, 1.89, 43.17], [1.97, 18.88, 42.87], [0.81, 1.9, 40.24], [3.83, 0.01, 39.94], [1.47, 1.9, 37.76], [3.17, 0.02, 37.47], [4.43, 1.94, 34.83], [1.39, 0.01, 34.53], [3.71, 1.88, 32.28], [1.99, 0.01, 32.12]], "relaxed_positions_A": [[4.72, 0.0, 7.5], [2.36, 2.36, 7.64], [2.36, 18.89, 10.02], [4.72, 2.36, 10.02], [4.72, 18.89, 9.96], [2.36, 2.36, 12.34], [0.0, 0.0, 12.71], [2.36, 2.36, 15.57], [0.0, 0.0, 15.94], [0.0, 2.36, 18.26], [2.36, 0.0, 18.26], [2.36, 2.36, 18.26], [0.0, 0.0, 20.57], [2.36, 2.36, 20.95], [0.0, 0.0, 23.8], [2.36, 2.36, 24.18], [2.35, 0.0, 26.47], [4.72, 2.32, 26.47], [-0.01, 18.89, 26.22], [2.34, 2.32, 28.84], [0.01, 4.68, 29.28], [4.72, 4.72, 7.5], [2.36, 7.08, 7.64], [2.36, 4.72, 10.02], [4.72, 7.08, 10.02], [4.72, 4.72, 9.96], [2.36, 7.08, 12.34], [0.0, 4.72, 12.71], [2.36, 7.08, 15.57], [0.0, 4.72, 15.94], [0.0, 7.08, 18.26], [2.36, 4.72, 18.26], [2.36, 7.08, 18.26], [0.0, 4.72, 20.57], [2.36, 7.08, 20.95], [0.0, 4.72, 23.8], [2.36, 7.08, 24.18], [2.35, 4.67, 26.48], [4.71, 7.04, 26.46], [-0.01, 4.71, 26.46], [2.34, 7.06, 28.76], [4.68, 9.44, 29.06], [4.72, 9.44, 7.5], [2.36, 11.8, 7.64], [2.36, 9.44, 10.02], [4.72, 11.8, 10.02], [4.72, 9.44, 9.96], [2.36, 11.8, 12.34], [0.0, 9.44, 12.71], [2.36, 11.8, 15.57], [0.0, 9.44, 15.94], [0.0, 11.8, 18.26], [2.36, 9.44, 18.26], [2.36, 11.8, 18.26], [0.0, 9.44, 20.57], [2.36, 11.8, 20.95], [0.0, 9.44, 23.8], [2.36, 11.8, 24.18], [2.34, 9.44, 26.46], [-0.01, 11.84, 26.47], [4.7, 9.44, 26.55], [2.34, 11.82, 28.76], [0.0, 14.2, 29.25], [4.72, 14.17, 7.5], [2.36, 16.53, 7.64], [2.36, 14.16, 10.02], [4.72, 16.53, 10.02], [4.72, 14.16, 9.96], [2.36, 16.53, 12.34], [0.0, 14.17, 12.71], [2.36, 16.53, 15.57], [0.0, 14.17, 15.94], [0.0, 16.53, 18.26], [2.36, 14.17, 18.26], [2.36, 16.53, 18.26], [0.0, 14.17, 20.57], [2.36, 16.53, 20.95], [0.0, 14.17, 23.8], [2.36, 16.53, 24.18], [2.35, 14.22, 26.48], [4.71, 16.58, 26.48], [-0.01, 14.18, 26.49], [2.34, 16.57, 28.84], [4.71, 0.0, 29.71], [4.35, 5.68, 56.48], [1.34, 3.79, 56.24], [3.71, 5.68, 54.02], [2.01, 3.8, 53.78], [0.84, 5.68, 51.03], [3.87, 3.79, 50.73], [1.51, 5.68, 48.55], [3.2, 3.8, 48.25], [4.37, 5.67, 45.62], [1.34, 3.78, 45.32], [3.7, 5.67, 43.14], [2.01, 3.78, 42.85], [0.84, 5.68, 40.22], [3.87, 3.79, 39.92], [1.51, 5.68, 37.74], [3.2, 3.8, 37.44], [4.52, 5.74, 34.69], [1.47, 3.79, 34.48], [3.86, 5.62, 32.08], [2.07, 3.77, 31.93], [4.35, 9.46, 56.48], [1.34, 7.57, 56.24], [3.71, 9.46, 54.02], [2.01, 7.57, 53.78], [0.84, 9.46, 51.03], [3.87, 7.57, 50.73], [1.51, 9.46, 48.55], [3.2, 7.57, 48.25], [4.37, 9.44, 45.62], [1.34, 7.56, 45.32], [3.7, 9.45, 43.14], [2.01, 7.55, 42.85], [0.84, 9.46, 40.22], [3.87, 7.57, 39.92], [1.51, 9.46, 37.74], [3.2, 7.57, 37.44], [4.54, 9.46, 34.63], [1.49, 7.57, 34.5], [3.95, 9.46, 31.95], [2.17, 7.56, 31.74], [4.35, 13.24, 56.48], [1.34, 11.35, 56.24], [3.71, 13.24, 54.02], [2.01, 11.35, 53.78], [0.84, 13.24, 51.03], [3.87, 11.34, 50.73], [1.51, 13.23, 48.55], [3.2, 11.35, 48.25], [4.37, 13.22, 45.62], [1.34, 11.34, 45.32], [3.7, 13.23, 43.14], [2.01, 11.33, 42.85], [0.84, 13.24, 40.22], [3.87, 11.34, 39.92], [1.51, 13.23, 37.74], [3.2, 11.35, 37.44], [4.52, 13.18, 34.68], [1.49, 11.34, 34.5], [3.87, 13.3, 32.07], [2.18, 11.36, 31.73], [4.35, 17.01, 56.48], [1.34, 15.13, 56.24], [3.71, 17.02, 54.02], [2.01, 15.13, 53.78], [0.84, 17.01, 51.03], [3.87, 15.12, 50.73], [1.51, 17.01, 48.55], [3.2, 15.13, 48.25], [4.37, 17.0, 45.62], [1.34, 15.12, 45.32], [3.7, 17.0, 43.14], [2.01, 15.11, 42.85], [0.84, 17.01, 40.22], [3.87, 15.12, 39.92], [1.51, 17.01, 37.74], [3.2, 15.13, 37.44], [4.47, 16.96, 34.79], [1.47, 15.12, 34.48], [3.77, 17.06, 32.26], [2.07, 15.15, 31.92], [4.35, 1.9, 56.48], [1.34, 0.02, 56.24], [3.71, 1.91, 54.02], [2.01, 0.02, 53.78], [0.84, 1.9, 51.03], [3.87, 0.01, 50.73], [1.51, 1.9, 48.55], [3.2, 0.02, 48.25], [4.37, 1.89, 45.62], [1.34, 0.01, 45.32], [3.7, 1.89, 43.14], [2.01, 18.89, 42.85], [0.84, 1.9, 40.22], [3.87, 0.01, 39.92], [1.51, 1.9, 37.74], [3.2, 0.02, 37.44], [4.47, 1.95, 34.79], [1.43, 0.01, 34.54], [3.77, 1.86, 32.26], [2.03, 0.01, 32.12]], "largest_force_eV_per_A": 0.078}, "notes_on_the_results": {"warnings": ["The calculated cell of GeSe differs in shape from its measured one by over 5%, so the fit and the strains may not be the real crystal's."]}, "run_times": ["structure search with the learned potential PET-MAD and D3 (184 atoms): 249 s on 16 vCPUs (AMD EPYC).", "r²SCAN+rVV10 potentials and edges of a bulk crystal in our DFT code, 2 runs (7 to 8 atoms): 7 to 9 s each on 16 vCPUs (AMD EPYC, Intel Xeon).", "HSE06 band edges of a bulk crystal in our DFT code, 2 runs (7 to 8 atoms): 7 to 10 s each on 16 vCPUs (AMD EPYC).", "r²SCAN+rVV10 relaxation of a slab in our DFT code (184 atoms): 1,699 s on 60 vCPUs (Intel Xeon).", "r²SCAN+rVV10 single point of a slab in our DFT code (184 atoms): 697 s on 60 vCPUs (Intel Xeon).", "r²SCAN+rVV10 relaxation of a slab in our DFT code, 2 runs (84 to 100 atoms): 98 to 201 s each on 16 vCPUs (AMD EPYC).", "r²SCAN+rVV10 single point of a slab in our DFT code, 2 runs (84 to 100 atoms): 102 to 269 s each on 16 vCPUs (AMD EPYC, Intel Xeon)."]}